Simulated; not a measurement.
{"formula": "MoS2", "space_group": "P6_3/mmc", "property": "large polarons", "method": {"name": "r²SCAN+rVV10, by Fröhlich's model and Feynman's solution of it, from the band masses, the Born charges and the vibrations at Γ, with the response to a field in r²SCAN", "program": "dft", "known_error": "In our tests on six simple semiconductors and halides, the electrons' coupling lay within 20% of the value that follows from measurements in five (listed by Devreese, arXiv:cond-mat/0004497) and was half of it in CuCl (whose measured phonon we took from memory), and holes, edges of d or f bands and compounds of Pb, Bi or Po weren't tested."}, "notes": ["Masses are in electron masses, at the polar phonons' energy from each band edge, and α is the Fröhlich coupling. The model leaves out short-range forces, which can trap a carrier whatever its α."], "caution": "Some of these results are doubtful; see the notes after them.", "structure": {"cell": {"a": 3.176, "c": 12.515}, "sites": [["Mo", "2b", 0, 0, 0.25], ["S", "4f", "1/3", "2/3", 0.1258]], "relaxed_in": "r²SCAN+rVV10", "starting_structure": "a calculated one from the Materials Project"}, "values": {"electron_frohlich_coupling": null, "electron_polaron_binding_meV": null, "electron_polaron_mass_m_e": null, "hole_frohlich_coupling": 0.009, "hole_polaron_binding_meV": 0.42, "hole_polaron_mass_m_e": 0.77, "mean_longitudinal_polar_phonon_meV": 49}, "ground_state": {"method": "r²SCAN+rVV10", "program": "dft", "energy_above_hull_meV_per_atom": 5, "magnetic_order": "none"}, "notes_on_the_results": {"notes": ["ε∞ is 11.69 and ε₀ is 11.8, and 1/ε∞ − 1/ε₀, as a mean over directions, is 0.000586. The longitudinal polar modes that screen most lie between 48 and 58 meV.", "Electrons, at K: the conductivity mass is 0.67, and α uses ⟨√m⟩² = 1.0, over 2 bands. Summed over the polar modes, α is 0.01, and with a mean phonon of 50 meV the length √(ħ/2mω) is 8.7 Å. The polaron is bound by 0.49 meV, and its mass is 0.67. With the band's anisotropy, the coupling is taken to add to the polaron's mass as α = 0.01 would in a round band. By direction and band, the masses run from about 0.40 to 27 or more, so one mass stands for them only roughly. None of these numbers for the electrons counts as a value, since in r²SCAN+rVV10 another valley, or a flat stretch of the band, lies within 0.05 eV of their edge, and the model leaves that out.", "Holes, at Γ: the conductivity mass is 0.77, and α uses ⟨√m⟩² = 0.77. Summed over the polar modes, α is 0.01, and with a mean phonon of 49 meV the length √(ħ/2mω) is 10.0 Å. The polaron is bound by 0.42 meV, and its mass is 0.77.", "With so narrow a calculated gap, ε∞ and a light band's mass can be far off, and the polarons' values with them.", "The remaining notes are on the crystal's structure and ground state.", "The crystal lies 5 meV per atom above another structure of this formula, a measured one (COD 1531960) in space group P6_3/mmc too but with its atoms arranged differently.", "At its size, the gap in r²SCAN+rVV10 is typically 20 to 40% too narrow, by our tests, and can be under half the real one."]}, "run_times": {"this_property": ["r²SCAN+rVV10 finite-difference Γ-point phonons with their ground state (6 atoms, 243 k-points): 31 s on 16 vCPUs (Intel Xeon).", "r²SCAN DFPT permittivity and Born charges with their ground state (6 atoms, 243 k-points, 400-point k-mesh for the field's response in a reduced basis): 1.9 min on 4 vCPUs (AMD EPYC).", "r²SCAN+rVV10 single point with band energies, 5 runs (6 atoms, 98 k-points): from 3 s to 5 s (both of those: bands at 14 k-points) on 4 vCPUs (AMD EPYC), summing to 22 s.", "Together these used 18 vCPU-minutes."]}}